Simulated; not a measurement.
{"formula": "AgAl2O2(AsO4)", "space_group": "C2/c", "property": "band gap", "method": {"name": "HSE06, without phonons or spin–orbit coupling, but for the values that name the coupling", "program": "dft", "known_error": "In our tests on 80 compounds of Cu or Ag, HSE06 missed the measured gap by 0.35 eV on average, and was usually too narrow."}, "notes": ["HSE06's band edges were sought on its k-mesh, at points where the ground state's bands lie at or near their edges, and where its own levels pointed to a narrower gap. So a place that symmetry doesn't fix is usually taken from those bands, and is only rough.", "Coordinates of k are in the reciprocal axes of the conventional cell."], "structure": {"cell": {"a": 8.638, "b": 11.005, "c": 5.808, "beta": 114.14}, "sites": [["Ag", "4e", 0, 0.1026, 0.25], ["Al", "8f", 0.1266, 0.426, 0.1594], ["As", "4e", 0, 0.8036, 0.25], ["O", "8f", 0.0926, 0.2744, 0.0193], ["O", "8f", 0.1196, 0.4504, 0.4594], ["O", "8f", 0.1376, 0.1006, 0.7024]], "relaxed_in": "r²SCAN", "starting_structure": "a calculated one from the Alexandria database"}, "values": {"band_gap_eV": 3.98, "gap_type": "indirect", "valence_top_at": "near k = (0, 0.62, 0)", "conduction_bottom_at": "Γ", "least_direct_gap_eV": 4.04, "least_direct_gap_at": "Γ", "band_gap_with_spin_orbit_eV": 3.94}, "ground_state": {"method": "r²SCAN", "program": "dft", "energy_above_hull_meV_per_atom": 70, "band_gap_eV": 2.6, "magnetic_order": "none"}, "notes_on_the_results": {"notes": ["The gap with spin–orbit coupling is HSE06's, less the 0.04 eV that the coupling takes from the gap in r²SCAN on this structure."]}, "run_times": {"this_property": ["HSE06 single point with band energies (20 atoms, 36 k-points, bands at 5 k-points): 19 s on 16 vCPUs (AMD EPYC).", "r²SCAN+SOC single point with band energies (20 atoms, 36 k-points, with a search for the band edges over many further k-points): 14 s on 16 vCPUs (AMD EPYC).", "Together these used 8.8 vCPU-minutes.", "Of these, the runs added for a study of the band edges with spin–orbit coupling (methods run: r²SCAN+SOC) used 3.7 vCPU-minutes.", "A calculation may also rest on runs that weren't added for it."]}}